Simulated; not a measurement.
{"formula": "RbLiNbF6", "space_group": "P-31c", "property": "band gap", "method": {"name": "HSE06, without phonons or spin–orbit coupling", "program": "dft", "known_error": "In our one test on a magnet of a 4d or 5d metal HSE06's gap was about 2 eV wider than the measured one, and in 44 magnetic insulators of 3d metals it missed by 0.7 eV on average."}, "notes": ["HSE06's band edges were sought on its k-mesh, at points where the ground state's bands lie at or near their edges, and where its own levels pointed to a narrower gap. So a place that symmetry doesn't fix is usually taken from those bands, and is only rough.", "An atomic sphere holds only a third to three quarters of a 4d or 5d ion's spin.", "Coordinates of k are in the reciprocal axes of the conventional cell.", "The remaining notes are on the crystal's structure and ground state.", "r²SCAN can choose the wrong magnetic order, or give one to a crystal that really has none."], "caution": "The crystal's structure or ground state is in some doubt; see the notes after the results.", "structure": {"cell": {"a": 5.407, "c": 12.017}, "sites": [["Rb", "2b", 0, 0, 0], ["Li", "2c", "1/3", "2/3", 0.25], ["Nb", "2d", "2/3", "1/3", 0.25], ["F", "12i", 0.0047, 0.3792, 0.6613]], "relaxed_in": "r²SCAN", "starting_structure": "a calculated one from the Alexandria database"}, "values": {"band_gap_eV": 2.44, "gap_type": "direct", "valence_top_at": "near k = (0.33, 0.3, 0.27)", "conduction_bottom_at": "near k = (0.33, 0.3, 0.27)", "least_direct_gap_eV": 2.44, "sizes_of_the_largest_moments_within_atomic_spheres_μB": {"Nb": 0.5}}, "ground_state": {"method": "r²SCAN", "program": "dft", "energy_above_hull_meV_per_atom": 43, "band_gap_eV": 0.89, "magnetic_order": "ferromagnetic", "kind_of_order_is_decided_in_this_method": false}, "notes_on_the_results": {"notes": ["Both edges belong to the majority spin.", "The valence bands are as high at M, to within 0.01 eV.", "The conduction bands are as low at a point near k = (0.33, 0.3, 0.47), to within 0.01 eV.", "The remaining notes are on the crystal's structure and ground state.", "The magnetic order is undecided, since the lowest states are too close to rank with confidence."]}, "run_times": {"this_property": ["HSE06 single point with band energies (18 atoms, 32 k-points, bands at 4 k-points, spin-polarised): 32 s on 16 vCPUs (AMD EPYC)."]}}